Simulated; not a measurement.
{"formula": "Cs2NiPuO6", "space_group": "P-3m1", "property": "magnetic ground state among collinear orders", "method": {"name": "r²SCAN+U (U = 2.4 eV on Ni and 1 eV on Pu)", "program": "dft", "known_error": "On oxides and halides with a U in our tests, it told rightly whether a magnet has a net moment or is an antiferromagnet in 158 of 184, missed measured ordered moments by 0.3 μB on average, and gave an order to 10 of 11 that really have none."}, "notes": ["The moments are spins alone, and a site's is that within a sphere whose radius is about 0.4 of its atom's shortest bond.", "The values with spin–orbit coupling rest on a further run, with no atom moved and the spins started along c. All the others leave it out. A small change in an actinide's spin doesn't show that the coupling matters little.", "The moments on plutonium are the spins alone, without the orbital moment, which opposes the spin and is usually as large or larger. The real moments on plutonium, and their order, may be quite different, or they may vanish.", "In our tests on oxides, the gap in r²SCAN with a U missed measured ones by 0.5 eV on average, and was about as often too wide as too narrow."], "caution": "Some of these results are doubtful; see the notes after them.", "structure": {"cell": {"a": 6.399, "c": 5.459}, "sites": [["Cs", "2d", "1/3", "2/3", 0.1958], ["Ni", "1a", 0, 0, 0], ["Pu", "1b", 0, 0, 0.5], ["O", "6i", 0.1335, 0.8665, 0.7376]], "relaxed_in": "r²SCAN+U (U = 2.4 eV on Ni and 1 eV on Pu)", "starting_structure": "a calculated one from the Alexandria database"}, "values": {"magnetic_order": "antiferromagnetic", "kind_of_order_is_decided_in_this_method": true, "net_moment_μB_per_formula_unit": 0.0, "site_moments_μB": {"Ni": [1.63, -1.63], "Pu": [1.36, -1.36], "O": [0.09, -0.09]}, "with_spin_orbit": {"sizes_of_spin_moments_μB": {"Ni": 1.6, "Pu": 1.28}}, "without_it_on_the_same_k_points": {"sizes_of_spin_moments_μB": {"Ni": 1.63, "Pu": 1.36}}, "list_of_orders": [{"order": "the ground state's order (spins opposed in none of the Ni–Pu pairs at 2.73 Å and 2/3 of the Ni–Ni pairs at 6.40 Å)", "energy_meV_per_magnetic_atom": -1.4}, {"order": "parallel spins", "energy_meV_per_magnetic_atom": 0}, {"order": "spins opposed in half of the Ni–Pu pairs at 2.73 Å and 2/3 of the Ni–Ni pairs at 6.40 Å", "energy_meV_per_magnetic_atom": 21}, {"order": "Ni opposed to Pu (spins opposed in all of the Ni–Pu pairs at 2.73 Å and none of the Ni–Ni pairs at 6.40 Å)", "energy_meV_per_magnetic_atom": 44}]}, "ground_state": {"method": "r²SCAN+U", "program": "dft", "energy_above_hull_meV_per_atom": 179}, "notes_on_the_results": {"notes": ["By their coarse meshes of k-points, the list's energies can be several meV off.", "Spins are parallel out to 5.46 Å, and opposed in 2/3 of the Ni–Ni pairs at 6.40 Å and in 2/3 of the Pu–Pu pairs at 6.40 Å. The spins form alternating (100) layers, 5.5 Å apart.", "This is the lowest state found from seven collinear starts. The list's distances and energies, per Ni or Pu atom, are from rougher runs with fewer k-points, on the structure relaxed from parallel spins. With the full k-points, and relaxed only where that promised a gain, this state lies 1.3 meV per Ni or Pu atom below parallel spins. Relaxing this order promised next to no gain, so its structure is the one to which the parallel start relaxed. The list leaves out further states, from +21 up.", "The electrons with a U may settle in several states, and this is the lowest that a search found in this cell."]}}